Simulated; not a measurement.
{"material": "amorphous Si₉₀Ba₁₀ oxide", "family": "silicate glasses and oxynitrides", "design": {"base": "Si", "second": "Ba", "second_percent": 10, "third": null, "third_percent": 0, "fourth": null, "fourth_percent": 0, "nitrogen": 0}, "nominal_atomic_percent": {"Ba": 3.45, "O": 65.52, "Si": 31.03}, "method": "One cell of this glass, which learned potentials quenched from the melt and DFT then relaxed. One cell's values scatter about the glass's. Springs kept the hot anions from pairing. So fast a quench leaves more disorder than a real glass has, and the composition may really crystallise or unmix. VASP then calculated the cells in r²SCAN+rVV10 at one k-point, without spin. A cell counts as relaxed if no force is over 0.15 eV/Å. A learned potential proposes how the ions follow a strain or a field, and directions in which it slides are pinned. That can leave one cell's modulus a fifth too high. The moduli are Voigt's averages, an upper bound. Neighbours are counted within 1.32 times the cation's usual distance to its three nearest anions, and their means are over the cations. The mean bond length averages each kind of bond's median. The formation energy is from the elements' crystals and molecules, whose runs had their own cutoff and k-meshes, with no correction. The electrons' responses are plain r²SCAN's. The spectrum is of independent electrons on a finer mesh, with the empty bands raised by HSE06's shift. Tauc's line is fitted where α is 30,000 to 200,000 per cm, and no gap is given where it ends well below the cells' lowest transitions. The index is at 633 nm, from ε∞ in a finite field, with that spectrum's dispersion.", "check_against_measurements": {"summary": "Against measurements on dense films and bulk glasses of oxides and oxynitrides, this method's mean error, and its root-mean-square error in a change, were: density 1% low and 5% (45 cases); Young's modulus 18% low and 21% (29 cases); index 1% high and 3% (34 cases); dielectric constant κ 3% low and 37% (76 cases); Tauc gap 13% low and 23% (31 cases, and 1 with no value). Over amorphous materials of all sorts, they were 1% high and 2% for 50 bond lengths, and 1% high and 13% for 53 coordination numbers. No formation energy or thermal conductivity was compared.", "properties": {"density": {"bar": "met", "least_change_taken_as_resolved": "12%"}, "Young's modulus": {"bar": "missed, with an error in a change of 21% (23% among films), against a bar of 11% and 64% for predicting no change", "least_change_taken_as_resolved": "26%"}, "refractive index": {"bar": "missed, with an error in a change of 4.1% among films, against a bar of 3.5% and 19% for predicting no change", "least_change_taken_as_resolved": "7%"}, "dielectric constant κ": {"bar": "missed, with an error in a change of 37% (45% among films), against a bar of 15% and 90% for predicting no change", "least_change_taken_as_resolved": "57%"}, "Tauc gap": {"bar": "missed, with an error in a change of 23%, against a bar of 9% and 39% for predicting no change", "least_change_taken_as_resolved": "26%"}, "mean bond length": {"bar": "missed, with an error in a change of 2.7% among films, against a bar of 2% and 22% for predicting no change", "least_change_taken_as_resolved": "4%"}, "mean coordination number": {"bar": "missed, with an error in a change of 13% (15% among films), against a bar of 10% and 69% for predicting no change", "least_change_taken_as_resolved": "17%"}}}, "atoms_in_the_cell": {"Ba": 4, "O": 66, "Si": 31}, "density_g_per_cm3": 2.564, "youngs_modulus_gpa": 58.785, "mean_coordination": 4.257, "mean_bond_length_angstrom": 1.824, "formation_energy_ev_per_atom": -3.02, "static_dielectric_constant": 5.041, "refractive_index": 1.489, "tauc_gap_ev": 6.66, "bulk_modulus_gpa": 30.818, "shear_modulus_gpa": 24.865, "electronic_dielectric_constant": 2.192, "hse06_gap_between_levels_at_gamma_ev": 5.644, "failures": [], "structure_from_the_learned_potential": {"cubic_cell_side_angstrom": 11.796, "positions_angstrom": {"Ba": [[9.644, 9.716, 0.239], [3.08, 0.531, 5.924], [0.747, 1.333, 2.487], [1.813, 10.503, 11.403]], "O": [[5.38, 0.096, 4.513], [2.75, 6.815, 1.905], [9.453, 10.021, 5.85], [4.445, 1.12, 2.386], [5.481, 9.279, 4.979], [11.629, 9.435, 9.971], [1.235, 11.54, 4.504], [5.251, 9.911, 10.16], [0.566, 5.317, 2.345], [7.892, 5.83, 4.809], [9.587, 4.772, 10.3], [3.019, 3.629, 10.152], [5.871, 6.282, 6.486], [10.059, 9.754, 3.316], [10.379, 1.484, 9.656], [10.852, 2.544, 0.388], [10.289, 7.73, 5.095], [4.861, 11.595, 0.22], [8.468, 3.756, 0.725], [8.956, 1.123, 0.124], [5.176, 2.595, 9.416], [7.635, 6.037, 11.636], [6.202, 1.234, 7.619], [11.35, 11.744, 11.7], [4.681, 2.484, 0.19], [2.507, 1.001, 0.597], [11.042, 6.954, 9.917], [2.414, 2.558, 4.736], [2.2, 4.765, 0.442], [7.076, 1.506, 3.015], [10.463, 8.406, 7.728], [8.445, 3.312, 4.424], [3.486, 8.38, 9.246], [7.292, 10.24, 0.023], [4.976, 2.791, 4.209], [8.134, 7.767, 6.599], [0.636, 8.912, 4.22], [9.849, 5.165, 3.126], [5.292, 6.476, 1.044], [3.883, 4.732, 5.488], [1.463, 10.371, 2.138], [10.935, 7.52, 2.501], [3.85, 8.425, 0.074], [5.393, 4.726, 10.895], [3.042, 9.745, 4.35], [1.15, 7.735, 8.251], [6.51, 0.362, 10.107], [4.593, 8.446, 2.657], [9.679, 2.956, 7.546], [9.528, 0.408, 4.202], [8.732, 0.533, 7.774], [9.507, 2.119, 2.611], [2.472, 6.155, 9.936], [3.378, 6.461, 7.421], [10.179, 4.762, 5.661], [6.857, 10.857, 6.457], [10.865, 5.185, 8.076], [0.45, 4.551, 10.245], [8.232, 5.235, 7.343], [7.857, 2.426, 9.342], [7.655, 1.323, 5.434], [5.689, 7.265, 10.365], [3.032, 4.39, 2.958], [10.179, 5.851, 0.715], [7.613, 10.427, 3.956], [3.889, 7.256, 4.954]], "Si": [[1.562, 10.176, 3.712], [2.595, 7.152, 8.656], [7.488, 6.29, 6.322], [1.997, 4.776, 10.637], [2.153, 5.308, 1.957], [9.177, 10.656, 4.368], [4.619, 8.474, 10.397], [9.198, 1.854, 8.612], [10.498, 1.193, 11.248], [9.077, 4.758, 4.469], [10.87, 5.935, 2.179], [7.429, 0.548, 6.793], [4.072, 1.098, 0.811], [4.283, 6.17, 6.096], [8.945, 5.091, 11.75], [4.541, 3.374, 10.661], [4.122, 7.534, 1.423], [5.548, 1.431, 3.51], [6.026, 6.092, 11.438], [10.962, 8.466, 3.815], [11.53, 8.222, 8.969], [3.536, 3.614, 4.34], [9.588, 8.478, 6.383], [10.964, 5.366, 9.669], [6.086, 10.966, 11.12], [8.453, 1.731, 3.96], [4.212, 8.649, 4.217], [6.438, 1.648, 9.172], [9.707, 4.521, 7.181], [6.349, 10.621, 4.94], [9.316, 2.423, 1.075]]}}, "structure_relaxed_by_dft": {"cubic_cell_side_angstrom": 11.704, "positions_angstrom": {"Ba": [[9.51, 9.665, 0.276], [2.964, 0.501, 5.972], [0.644, 1.309, 2.587], [1.799, 10.422, 11.389]], "O": [[5.325, 0.046, 4.549], [2.733, 6.795, 1.859], [9.42, 9.976, 5.826], [4.395, 0.994, 2.38], [5.48, 9.131, 4.973], [11.515, 9.424, 9.91], [1.141, 11.386, 4.571], [5.266, 9.88, 9.996], [0.57, 5.258, 2.31], [7.827, 5.812, 4.734], [9.506, 4.723, 10.14], [3.012, 3.604, 10.019], [5.803, 6.188, 6.43], [10.031, 9.679, 3.293], [10.396, 1.467, 9.581], [10.755, 2.57, 0.38], [10.175, 7.654, 5.069], [4.667, 11.534, 0.1], [8.345, 3.745, 0.657], [8.885, 1.112, 0.096], [5.199, 2.558, 9.408], [7.6, 6.058, 11.476], [6.217, 1.195, 7.61], [11.258, 11.647, 0.005], [4.584, 2.509, 0.26], [2.382, 1.056, 0.652], [10.98, 6.916, 9.868], [2.345, 2.477, 4.627], [2.221, 4.74, 0.41], [7.003, 1.431, 2.997], [10.326, 8.354, 7.708], [8.322, 3.275, 4.42], [3.451, 8.383, 9.105], [7.105, 10.15, 0.193], [4.92, 2.722, 4.179], [8.022, 7.73, 6.553], [0.67, 8.741, 4.212], [9.733, 5.072, 3.026], [5.286, 6.497, 1.02], [3.802, 4.636, 5.464], [1.454, 10.275, 2.18], [10.822, 7.437, 2.465], [3.832, 8.415, 0.023], [5.358, 4.713, 10.82], [3.033, 9.681, 4.395], [1.114, 7.736, 8.164], [6.578, 0.383, 10.123], [4.543, 8.466, 2.615], [9.711, 2.926, 7.459], [9.514, 0.425, 4.131], [8.745, 0.499, 7.74], [9.393, 2.147, 2.575], [2.443, 6.154, 9.848], [3.315, 6.419, 7.333], [10.132, 4.712, 5.545], [6.84, 10.703, 6.474], [10.83, 5.199, 7.956], [0.454, 4.497, 10.128], [8.197, 5.18, 7.246], [7.884, 2.437, 9.265], [7.635, 1.227, 5.403], [5.635, 7.231, 10.209], [3.04, 4.361, 2.917], [10.127, 5.785, 0.641], [7.58, 10.336, 3.952], [3.856, 7.146, 4.849]], "Si": [[1.544, 10.06, 3.753], [2.555, 7.137, 8.558], [7.414, 6.24, 6.255], [1.994, 4.751, 10.522], [2.157, 5.277, 1.925], [9.147, 10.586, 4.335], [4.595, 8.463, 10.248], [9.215, 1.843, 8.537], [10.454, 1.188, 11.182], [8.983, 4.713, 4.393], [10.781, 5.858, 2.12], [7.422, 0.487, 6.782], [3.953, 1.109, 0.828], [4.221, 6.086, 6.024], [8.871, 5.063, 11.589], [4.513, 3.359, 10.605], [4.098, 7.538, 1.386], [5.477, 1.347, 3.507], [5.989, 6.094, 11.313], [10.886, 8.359, 3.795], [11.419, 8.199, 8.919], [3.481, 3.541, 4.291], [9.484, 8.425, 6.349], [10.894, 5.339, 9.557], [5.999, 10.904, 11.068], [8.378, 1.706, 3.923], [4.189, 8.577, 4.192], [6.47, 1.637, 9.152], [9.682, 4.493, 7.075], [6.318, 10.492, 4.955], [9.208, 2.431, 1.036]]}}, "run_times": ["melt and quench on the learned potential PET-MAD-S 1.6 (with VASP's single points, to correct its pressure), 6 runs (99 to 101 atoms): 3,433 to 7,844 s each on 4 vCPUs (AMD EPYC, Intel Xeon).", "r²SCAN+rVV10 relaxation in VASP, 6 runs (99 to 101 atoms): 380 to 990 s each on 16 vCPUs (AMD EPYC).", "r²SCAN response to a field in VASP, 4 runs (99 to 101 atoms): 1,263 to 1,855 s each on 16 vCPUs (AMD EPYC).", "r²SCAN+rVV10 force constants in VASP, 4 runs (99 to 101 atoms): 427 to 1,060 s each on 16 vCPUs (AMD EPYC).", "r²SCAN+rVV10 elastic constants in VASP, 6 runs (99 to 101 atoms): 826 to 1,440 s each on 16 vCPUs (AMD EPYC, Intel Xeon).", "HSE06 levels in VASP, 4 runs (99 to 101 atoms): 199 to 246 s each on 16 vCPUs (AMD EPYC).", "r²SCAN optical spectrum in VASP, 4 runs (99 to 101 atoms): 465 to 802 s each on 16 vCPUs (AMD EPYC).", "r²SCAN response to a field in VASP (again, by damped steps, as the Born charges had missed their sum rule) (101 atoms): 4,100 s on 16 vCPUs (AMD EPYC)."]}